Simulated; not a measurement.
{"formula": "Hf2BCl2", "space_group": "R-3m", "property": "relaxed structure and formation energy", "method": {"name": "r²SCAN+rVV10", "program": "dft", "known_error": "On layered crystals in our tests, it missed measured formation enthalpies by 0.08 eV per atom and volumes by 1.9% on average. Its competing phases and elements may have used any of our builds. Put on one zero, their energies agreed within 0.13 meV per atom in nine of ten, but about one magnetic run in fifty ended in another state."}, "notes": ["The values with spin–orbit coupling rest on a further run, with no atom moved. All the others leave it out.", "The hull is built from a list of measured and predicted phases of these elements, in the same method. Most of those were relaxed by a learned potential and then loosely by DFT, which in a few left the potential's cell as it was.", "In our tests the cohesive energies of 22 transition metals missed by 0.4 eV per atom on average, and a compound carries its elements' errors in proportion.", "The states at the Fermi level are averaged over about 0.1 eV.", "The formation energy is relative to hcp Hf, α-rhombohedral B and Cl₂ molecules.", "Our list of phases has no other structure of this formula, so none was compared."], "structure": {"cell": {"a": 3.456, "c": 26.927}, "sites": [["Hf", "6c", 0, 0, 0.3795], ["B", "3a", 0, 0, 0], ["Cl", "6c", 0, 0, 0.2228]], "relaxed_in": "r²SCAN+rVV10", "before_relaxation": {"source": "a calculated one from the Alexandria database", "space_group": "R-3m", "cell": {"a": 3.479, "c": 29.737}, "sites": [["Hf", "6c", 0, 0, 0.3753], ["B", "3a", 0, 0, 0], ["Cl", "6c", 0, 0, 0.2328]]}}, "values": {"formation_energy_eV_per_atom": -1.617, "energy_above_hull_meV_per_atom": 0, "cohesive_energy_eV_per_atom": 6.08, "band_gap_eV": 0.0, "states_at_fermi_level_per_eV_per_atom": 0.2, "unenhanced_sommerfeld_coefficient_mJ_per_K2_per_mol_of_atoms": 0.48, "density_g_per_cm3": 7.85, "volume_Å3_per_atom": 18.57, "magnetic_order": "none", "formation_energy_with_spin_orbit_eV_per_atom": -1.614, "band_gap_with_spin_orbit_eV": 0.0, "states_at_fermi_level_with_spin_orbit_per_eV_per_atom": 0.2, "dimensions_of_bonding": 2, "is_polar": false, "nearest_neighbours_Å": {"Hf–B": 2.35, "Hf–Cl": 2.64}, "neighbours": {"Hf": "3 B at 2.35 Å and 3 Cl at 2.64 Å [HfB₃Cl₃ octahedron, angles 82 to 95°]", "B": "6 Hf at 2.35 Å", "Cl": "3 Hf at 2.64 Å"}, "shortest_distances_of_other_pairs_Å": {"Hf–Hf": 3.19}, "lowest_mixture_of_other_formulas": [{"formula": "HfCl", "space_group": "R-3m", "share_of_atoms": 0.471, "formation_energy_eV_per_atom": -1.532, "structure_is_by_analogy": true}, {"formula": "HfB2", "space_group": "P6/mmm", "share_of_atoms": 0.282, "formation_energy_eV_per_atom": -1.095, "structure_is_from": "the Materials Project"}, {"formula": "Hf6BCl14", "space_group": "Cmce", "share_of_atoms": 0.247, "formation_energy_eV_per_atom": -2.043, "structure_is_from": "the Materials Project"}], "energy_above_that_mixture_meV_per_atom": -82}, "notes_on_the_results": {"notes": ["DFT reaches this structure both by itself and after a learned potential has taken the relaxation's first steps. No distortion of lower symmetry was looked for, except any that an order of spins or orbitals brings, so the crystal may be unstable against one.", "Through its 3 Cl, Hf shares corners with 6 Hf (Hf–Cl–Hf 82°). That count leaves out B.", "The strongest bonds, judged by their lengths, form layers, and the shortest contact between those is Cl–Cl at 3.62 Å.", "No lower state came from starting with parallel or opposed spins."]}, "run_times": {"relaxation_and_ground_state": ["The learned potential PET-MAD, first guess at the structure, which DFT may not use (5 atoms): 15 s on 4 vCPUs (AMD EPYC).", "r²SCAN+rVV10 single point, 9 runs: from 7 s (5 atoms, 100 k-points, spin-polarised) to 19 s (10 atoms, 200 k-points, spin-polarised, light settings) on 4 vCPUs (Intel Xeon), summing to 1.8 min.", "r²SCAN+rVV10 single point, 2 runs (10 atoms, 216 k-points, spin-polarised, light settings): 9 to 10 s each on 16 vCPUs (Intel Xeon).", "r²SCAN+rVV10 relaxation, 3 runs (5 atoms): from 9 s (169 k-points, 6 steps) to 19 s (432 k-points, 7 steps) on 4 vCPUs (Intel Xeon), summing to 43 s.", "r²SCAN+rVV10 relaxation (5 atoms, 1,024 k-points, 6 steps): 9 s on 16 vCPUs (Intel Xeon).", "r²SCAN+rVV10 single point with band energies (5 atoms, 578 k-points, bands at 267 k-points): 9 s on 16 vCPUs (Intel Xeon).", "r²SCAN+rVV10 single point with density of states (5 atoms, 432 k-points, 3,456-point k-mesh for the density of states): 8 s on 16 vCPUs (Intel Xeon).", "r²SCAN+rVV10+SOC single point with density of states (5 atoms, 432 k-points, 3,456-point k-mesh for the density of states): 20 s on 16 vCPUs (Intel Xeon).", "Together these used 28 vCPU-minutes."]}}